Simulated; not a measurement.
{"series": "A metal's adatom takes a ligand from the terrace and desorbs (the metal and its face: Ta on Ta(110); the element that it takes: Cl; the atoms of that element that it already has: 2; its other ligands, which are O atoms: 1)", "what_changes": "the atoms of that element on the cell's terrace", "about": "These values are gathered from the members' own records, and the series may have further members that aren't given here. A pair of members is compared in the methods that have both. The methods disagree on it if two put it in opposite orders, each by more than any stated margin, and it's otherwise too close to tell if one is within that margin. Signs are counted likewise. A percentage is null where the mean size is within the margin. Agreement between methods doesn't show that they're right.", "quantities": [{"quantity": "the barrier to the ligand's uptake, from the lowest earlier minimum, in eV", "methods_and_checks": ["Plane-wave PAW DFT on slabs in the DFT code, with no zero-point terms. A learned potential proposed the structures, r²SCAN+rVV10 converged them, and any other method is a single point on those. This sort of step hasn't been checked against measurements. In a related check of 14 measured bonds of H, O, Cl and I atoms to metals, r²SCAN+rVV10 overbound by a mean 12% (28% in the four with a halogen), where RPBE erred by 5%. RPBE has no dispersion term, so can put a state that dispersion binds, as it does a large adsorbed molecule, far too high. The methods' agreement is therefore also counted without it. Each member's path starts from just one arrangement. So a difference of several tenths of an eV, or as much as a barrier itself, may only reflect the side from which the ligand comes, or a missed path."], "members": [{"member": "1", "note": "It counts from a form of the surface 0.11 eV below the prepared one. One of its adsorbed product's ligands still sits in a hollow of the terrace. The barrier counts from before a move of 3.9 Å to the path's start, whose own saddle wasn't located. Its path ends 0.15 eV above the lowest adsorbed product found. ", "r²SCAN+rVV10": 0.8, "rev-vdW-DF2": 0.69, "RPBE": 0.77}, {"member": "4", "note": "Its own record lists a doubt. It counts from a form of the surface 0.16 eV below the prepared one. Its path ends 0.33 eV above the lowest adsorbed product found.", "r²SCAN+rVV10": 0.9, "rev-vdW-DF2": 0.78, "RPBE": 0.85}, {"member": "6", "note": "The barrier counts from before a move of 1.8 Å to the path's start, whose own saddle wasn't located. ", "r²SCAN+rVV10": 0.66, "rev-vdW-DF2": 0.54, "RPBE": 0.57}], "agreement": {"margin": 0.03, "all methods but RPBE": {"on_each_member's_sign": {"agree": 3, "disagree": 0}, "on_each_pair's_order": {"agree": 3, "disagree": 0}}, "all methods": {"on_each_member's_sign": {"agree": 3, "disagree": 0}, "on_each_pair's_order": {"agree": 3, "disagree": 0}}, "rev-vdW-DF2 against r²SCAN+rVV10": {"on_each_member's_sign": {"agree": 3, "disagree": 0}, "on_each_pair's_order": {"agree": 3, "disagree": 0}, "mean_difference": -0.117, "mean_absolute_difference_as_percent_of_the_mean_size": 14.8, "mean_absolute_difference_in_changes_between_members_as_percent_of_their_mean_size": 4.2}, "RPBE against r²SCAN+rVV10": {"on_each_member's_sign": {"agree": 3, "disagree": 0}, "on_each_pair's_order": {"agree": 3, "disagree": 0}, "mean_difference": -0.0567, "mean_absolute_difference_as_percent_of_the_mean_size": 7.2, "mean_absolute_difference_in_changes_between_members_as_percent_of_their_mean_size": 25.0}}}, {"quantity": "the reaction energy of the ligand's uptake, to the lowest adsorbed product found, in eV", "methods_and_checks": ["Plane-wave PAW DFT on slabs in the DFT code, with no zero-point terms. A learned potential proposed the structures, r²SCAN+rVV10 converged them, and any other method is a single point on those. This sort of step hasn't been checked against measurements. In a related check of 14 measured bonds of H, O, Cl and I atoms to metals, r²SCAN+rVV10 overbound by a mean 12% (28% in the four with a halogen), where RPBE erred by 5%. RPBE has no dispersion term, so can put a state that dispersion binds, as it does a large adsorbed molecule, far too high. The methods' agreement is therefore also counted without it."], "members": [{"member": "1", "note": "It counts from a form of the surface 0.11 eV below the prepared one. One of its adsorbed product's ligands still sits in a hollow of the terrace.", "r²SCAN+rVV10": 0.57, "rev-vdW-DF2": 0.4, "RPBE": 0.72}, {"member": "4", "note": "Its own record lists a doubt. It counts from a form of the surface 0.16 eV below the prepared one.", "r²SCAN+rVV10": 0.43, "rev-vdW-DF2": 0.29, "RPBE": 0.26}, {"member": "6", "r²SCAN+rVV10": 0.4, "rev-vdW-DF2": 0.31, "RPBE": 0.42}], "agreement": {"margin": 0.03, "all methods but RPBE": {"on_each_member's_sign": {"agree": 3, "disagree": 0}, "on_each_pair's_order": {"agree": 2, "disagree": 0, "too_close_to_tell": 1}}, "all methods": {"on_each_member's_sign": {"agree": 3, "disagree": 0}, "on_each_pair's_order": {"agree": 2, "disagree": 0, "too_close_to_tell": 1}}, "rev-vdW-DF2 against r²SCAN+rVV10": {"on_each_member's_sign": {"agree": 3, "disagree": 0}, "on_each_pair's_order": {"agree": 2, "disagree": 0, "too_close_to_tell": 1}, "mean_difference": -0.133, "mean_absolute_difference_as_percent_of_the_mean_size": 28.6, "mean_absolute_difference_in_changes_between_members_as_percent_of_their_mean_size": 47.1}, "RPBE against r²SCAN+rVV10": {"on_each_member's_sign": {"agree": 3, "disagree": 0}, "on_each_pair's_order": {"agree": 2, "disagree": 0, "too_close_to_tell": 1}, "mean_difference": 0.0, "mean_absolute_difference_as_percent_of_the_mean_size": 24.3, "mean_absolute_difference_in_changes_between_members_as_percent_of_their_mean_size": 188.2}}}, {"quantity": "the desorption energy of the lowest adsorbed product found, in eV", "methods_and_checks": ["Plane-wave PAW DFT on slabs in the DFT code, with no zero-point terms. A learned potential proposed the structures, r²SCAN+rVV10 converged them, and any other method is a single point on those. This sort of step hasn't been checked against measurements. In a related check of 14 measured bonds of H, O, Cl and I atoms to metals, r²SCAN+rVV10 overbound by a mean 12% (28% in the four with a halogen), where RPBE erred by 5%. RPBE has no dispersion term, so can put a state that dispersion binds, as it does a large adsorbed molecule, far too high. The methods' agreement is therefore also counted without it."], "members": [{"member": "1", "note": "One of its adsorbed product's ligands still sits in a hollow of the terrace.", "r²SCAN+rVV10": 4.98, "rev-vdW-DF2": 4.24, "RPBE": 2.2}, {"member": "4", "note": "Its own record lists a doubt.", "r²SCAN+rVV10": 4.81, "rev-vdW-DF2": 4.18, "RPBE": 2.34}, {"member": "6", "r²SCAN+rVV10": 4.27, "rev-vdW-DF2": 3.63, "RPBE": 1.55}], "agreement": {"margin": 0.03, "all methods but RPBE": {"on_each_member's_sign": {"agree": 3, "disagree": 0}, "on_each_pair's_order": {"agree": 3, "disagree": 0}}, "all methods": {"on_each_member's_sign": {"agree": 3, "disagree": 0}, "on_each_pair's_order": {"agree": 2, "disagree": 1}}, "rev-vdW-DF2 against r²SCAN+rVV10": {"on_each_member's_sign": {"agree": 3, "disagree": 0}, "on_each_pair's_order": {"agree": 3, "disagree": 0}, "mean_difference": -0.67, "mean_absolute_difference_as_percent_of_the_mean_size": 14.3, "mean_absolute_difference_in_changes_between_members_as_percent_of_their_mean_size": 15.5}, "RPBE against r²SCAN+rVV10": {"on_each_member's_sign": {"agree": 3, "disagree": 0}, "on_each_pair's_order": {"agree": 2, "disagree": 1}, "mean_difference": -2.66, "mean_absolute_difference_as_percent_of_the_mean_size": 56.7, "mean_absolute_difference_in_changes_between_members_as_percent_of_their_mean_size": 43.7}}}, {"quantity": "the reaction energy, to the product in the gas, in eV", "methods_and_checks": ["Plane-wave PAW DFT on slabs in the DFT code, with no zero-point terms. A learned potential proposed the structures, r²SCAN+rVV10 converged them, and any other method is a single point on those. This sort of step hasn't been checked against measurements. In a related check of 14 measured bonds of H, O, Cl and I atoms to metals, r²SCAN+rVV10 overbound by a mean 12% (28% in the four with a halogen), where RPBE erred by 5%. RPBE has no dispersion term, so can put a state that dispersion binds, as it does a large adsorbed molecule, far too high. The methods' agreement is therefore also counted without it."], "members": [{"member": "1", "note": "It counts from a form of the surface 0.11 eV below the prepared one. One of its adsorbed product's ligands still sits in a hollow of the terrace.", "r²SCAN+rVV10": 5.55, "rev-vdW-DF2": 4.64, "RPBE": 2.92}, {"member": "4", "note": "Its own record lists a doubt. It counts from a form of the surface 0.16 eV below the prepared one.", "r²SCAN+rVV10": 5.24, "rev-vdW-DF2": 4.47, "RPBE": 2.6}, {"member": "6", "r²SCAN+rVV10": 4.67, "rev-vdW-DF2": 3.94, "RPBE": 1.97}], "agreement": {"margin": 0.03, "all methods but RPBE": {"on_each_member's_sign": {"agree": 3, "disagree": 0}, "on_each_pair's_order": {"agree": 3, "disagree": 0}}, "all methods": {"on_each_member's_sign": {"agree": 3, "disagree": 0}, "on_each_pair's_order": {"agree": 3, "disagree": 0}}, "rev-vdW-DF2 against r²SCAN+rVV10": {"on_each_member's_sign": {"agree": 3, "disagree": 0}, "on_each_pair's_order": {"agree": 3, "disagree": 0}, "mean_difference": -0.803, "mean_absolute_difference_as_percent_of_the_mean_size": 15.6, "mean_absolute_difference_in_changes_between_members_as_percent_of_their_mean_size": 20.5}, "RPBE against r²SCAN+rVV10": {"on_each_member's_sign": {"agree": 3, "disagree": 0}, "on_each_pair's_order": {"agree": 3, "disagree": 0}, "mean_difference": -2.66, "mean_absolute_difference_as_percent_of_the_mean_size": 51.6, "mean_absolute_difference_in_changes_between_members_as_percent_of_their_mean_size": 8.0}}}]}